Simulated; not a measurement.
{"formula": "CuSe", "space_group": "P6_3/mmc", "property": "cell", "units": {"volume": "Å³ per atom", "a": "Å", "c": "Å"}, "notes": ["A calculated cell leaves out zero-point and thermal expansion, unless its method names them.", "The starting structure is a calculated one from the Materials Project, with 12 atoms in the primitive cell.", "A method without structure_from relaxed the crystal itself. Its time sums all of its runs on this crystal, with any search of magnetic orders. A method with structure_from starts from that ground state, whose runs its time leaves out, and so does one with relaxed_again_from, which then relaxes the crystal by its own method. Runs on elements and free atoms, which many crystals share, are mostly left out too. Machines differ, so like runs' times can differ severalfold. K-points are counted before symmetry."], "calculated": {"learned potentials": [{"method": "MACE-MPA-0 (a learned potential that was trained on PBE), at its own relaxed structure and not DFT's", "program": "UPET 0.3.1; MACE 0.3.16; ASE 3.30", "calculation": "a look by learned potentials", "values": {"volume": 20.58}, "vCPU_hours": 0.69, "longest_run": "The learned potentials MACE-MPA-0, PET-MAD, PET-OMat and PET-OMATPES, relaxation in each (153 atoms): 3.0 min on 4 vCPUs (Intel Xeon)", "time_is_shared_with": ["PET-MAD", "PET-OMATPES", "PET-OMat"]}, {"method": "PET-MAD (a learned potential that was trained on r²SCAN), at its own relaxed structure and not DFT's", "program": "UPET 0.3.1; MACE 0.3.16; ASE 3.30", "calculation": "a look by learned potentials", "values": {"volume": 19.94}, "vCPU_hours": 0.69, "longest_run": "The learned potentials MACE-MPA-0, PET-MAD, PET-OMat and PET-OMATPES, relaxation in each (153 atoms): 3.0 min on 4 vCPUs (Intel Xeon)", "time_is_shared_with": ["PET-OMATPES", "PET-OMat", "MACE-MPA-0"]}, {"method": "PET-OMat (a learned potential that was trained on PBE), at its own relaxed structure and not DFT's", "program": "UPET 0.3.1; MACE 0.3.16; ASE 3.30", "calculation": "a look by learned potentials", "values": {"volume": 20.4}, "vCPU_hours": 0.69, "longest_run": "The learned potentials MACE-MPA-0, PET-MAD, PET-OMat and PET-OMATPES, relaxation in each (153 atoms): 3.0 min on 4 vCPUs (Intel Xeon)", "time_is_shared_with": ["PET-MAD", "PET-OMATPES", "MACE-MPA-0"]}, {"method": "PET-OMATPES (a learned potential that was trained on r²SCAN), at its own relaxed structure and not DFT's", "program": "UPET 0.3.1; MACE 0.3.16; ASE 3.30", "calculation": "a look by learned potentials", "values": {"volume": 19.82}, "vCPU_hours": 0.69, "longest_run": "The learned potentials MACE-MPA-0, PET-MAD, PET-OMat and PET-OMATPES, relaxation in each (153 atoms): 3.0 min on 4 vCPUs (Intel Xeon)", "time_is_shared_with": ["PET-MAD", "PET-OMat", "MACE-MPA-0"]}], "the local density approximation": [{"method": "LDA", "program": "our DFT code", "values": {"volume": 18.72, "a": 3.909, "c": 16.976}, "vCPU_hours": 0.2, "longest_run": "Our DFT code, LDA single point (12 atoms, 243 k-points, spin-polarised, light settings): 46 s on 4 vCPUs (Intel Xeon)"}], "GGAs": [{"method": "AM05", "program": "VASP 6.6.1", "values": {"volume": 19.52, "a": 3.965, "c": 17.212}}, {"method": "BLYP", "program": "our DFT code", "values": {"volume": 22.05, "a": 4.111, "c": 18.08}, "vCPU_hours": 0.3, "longest_run": "Our DFT code, BLYP relaxation (12 atoms, 300 k-points, 6 steps): 69 s on 4 vCPUs (AMD EPYC)"}, {"method": "PBE", "program": "VASP 6.6.1", "values": {"volume": 20.58, "a": 4.03, "c": 17.558}}, {"method": "PBE", "program": "our DFT code", "values": {"volume": 20.54, "a": 4.026, "c": 17.555}, "vCPU_hours": 0.13, "longest_run": "Our DFT code, PBE single point with band energies (12 atoms, 300 k-points, bands at 96 k-points): 15 s on 4 vCPUs (AMD EPYC)"}, {"method": "PBEsol", "program": "our DFT code", "values": {"volume": 19.38, "a": 3.954, "c": 17.175}, "vCPU_hours": 0.11, "longest_run": "Our DFT code, PBEsol single point with band energies (12 atoms, 300 k-points, bands at 114 k-points): 15 s on 4 vCPUs (AMD EPYC)"}, {"method": "PBEsol", "program": "VASP 6.6.1", "values": {"volume": 19.45, "a": 3.96, "c": 17.179}}, {"method": "revPBE", "program": "our DFT code", "values": {"volume": 21.12, "a": 4.065, "c": 17.714}, "vCPU_hours": 0.2, "longest_run": "Our DFT code, revPBE relaxation (12 atoms, 300 k-points, 5 steps): 55 s on 4 vCPUs (AMD EPYC)"}, {"method": "RPBE", "program": "our DFT code", "values": {"volume": 21.37, "a": 4.08, "c": 17.789}, "vCPU_hours": 0.34, "longest_run": "Our DFT code, RPBE relaxation (12 atoms, 300 k-points, 6 steps): 1.9 min on 4 vCPUs (Intel Xeon)"}], "GGAs with dispersion forces": [{"method": "BEEF-vdW", "program": "VASP 6.6.1", "values": {"volume": 21.28, "a": 4.075, "c": 17.751}}, {"method": "optB86b-vdW", "program": "VASP 6.6.1", "values": {"volume": 20.13, "a": 4.007, "c": 17.367}}, {"method": "optB88-vdW", "program": "VASP 6.6.1", "values": {"volume": 20.59, "a": 4.034, "c": 17.529}}, {"method": "PBE+D3", "program": "our DFT code", "values": {"volume": 19.59, "a": 3.971, "c": 17.213}, "vCPU_hours": 0.37, "longest_run": "Our DFT code, PBE+D3 relaxation (12 atoms, 300 k-points, 5 steps): 88 s on 4 vCPUs (Intel Xeon)"}, {"method": "rev-vdW-DF2", "program": "VASP 6.6.1", "values": {"volume": 20.21, "a": 4.012, "c": 17.401}}, {"method": "revPBE+D3", "program": "our DFT code", "values": {"volume": 19.21, "a": 3.951, "c": 17.045}, "vCPU_hours": 0.31, "longest_run": "Our DFT code, revPBE+D3 single point (12 atoms, 162 k-points, spin-polarised, light settings): 58 s on 4 vCPUs (Intel Xeon)"}, {"method": "rVV10", "program": "VASP 6.6.1", "values": {"volume": 21.04, "a": 4.059, "c": 17.694}}, {"method": "vdW-DF-cx", "program": "VASP 6.6.1", "values": {"volume": 19.76, "a": 3.985, "c": 17.244}}, {"method": "vdW-DF2", "program": "VASP 6.6.1", "values": {"volume": 22.94, "a": 4.166, "c": 18.312}}, {"method": "vdW-DF3-opt2", "program": "VASP 6.6.1", "values": {"volume": 20.09, "a": 4.005, "c": 17.361}}], "meta-GGAs": [{"method": "LAK", "program": "VASP 6.6.1", "values": {"volume": 21.18, "a": 4.066, "c": 17.752}}, {"method": "MS2", "program": "VASP 6.6.1", "values": {"volume": 19.6, "a": 3.971, "c": 17.227}}, {"method": "OFR2", "program": "VASP 6.6.1", "values": {"volume": 19.49, "a": 3.962, "c": 17.203}}, {"method": "revTPSS", "program": "VASP 6.6.1", "values": {"volume": 19.7, "a": 3.98, "c": 17.234}}, {"method": "r²SCAN", "program": "our DFT code", "values": {"volume": 19.88, "a": 3.985, "c": 17.352}, "vCPU_hours": 0.52, "longest_run": "Our DFT code, r²SCAN single point (12 atoms, 162 k-points, spin-polarised, light settings): 64 s on 4 vCPUs (Intel Xeon 6975P-C)"}, {"method": "r²SCAN", "program": "VASP 6.6.1", "values": {"volume": 19.86, "a": 3.984, "c": 17.338}}, {"method": "r²SCAN", "program": "ABINIT 10.8.3", "values": {"volume": 19.95, "a": 3.991, "c": 17.355}}, {"method": "r²SCAN+D3", "program": "our DFT code", "values": {"volume": 19.49, "a": 3.961, "c": 17.209}, "vCPU_hours": 0.6, "longest_run": "Our DFT code, r²SCAN+D3 single point (12 atoms, 72 k-points, spin-polarised): 67 s on 4 vCPUs (Intel Xeon)"}, {"method": "r²SCAN+D4", "program": "our DFT code", "values": {"volume": 19.6, "a": 3.968, "c": 17.251}, "vCPU_hours": 0.49, "longest_run": "Our DFT code, r²SCAN+D4 relaxation (12 atoms, 441 k-points, 4 steps): 49 s on 16 vCPUs (Intel Xeon)"}, {"method": "r²SCAN+rVV10", "program": "our DFT code", "values": {"volume": 19.59, "a": 3.969, "c": 17.228}, "vCPU_hours": 0.18, "longest_run": "Our DFT code, r²SCAN+rVV10 single point with band energies (12 atoms, 300 k-points, bands at 114 k-points): 14 s on 16 vCPUs (AMD EPYC)"}, {"method": "r²SCAN-L", "program": "VASP 6.6.1", "values": {"volume": 20.24, "a": 4.011, "c": 17.434}}, {"method": "SCAN", "program": "VASP 6.6.1", "values": {"volume": 19.7, "a": 3.971, "c": 17.312}}], "hybrid functionals": [{"method": "B3LYP", "program": "our DFT code", "values": {"volume": 21.5, "a": 4.089, "c": 17.818}, "vCPU_hours": 7.1, "longest_run": "Our DFT code, B3LYP relaxation (12 atoms, 98 k-points, 5 steps): 7.7 min on 16 vCPUs (Intel Xeon)"}, {"method": "HSE06", "program": "our DFT code", "values": {"volume": 20.29, "a": 4.023, "c": 17.375}, "vCPU_hours": 8.2, "longest_run": "Our DFT code, HSE06 single point (12 atoms, 98 k-points, spin-polarised): 7.0 min on 32 vCPUs (Intel Xeon)"}, {"method": "HSE06+D3", "program": "our DFT code", "values": {"volume": 19.23, "a": 3.956, "c": 17.023}, "vCPU_hours": 9.8, "longest_run": "Our DFT code, HSE06+D3 single point (12 atoms, 98 k-points, spin-polarised): 10 min on 32 vCPUs (AMD EPYC)"}, {"method": "HSEsol", "program": "our DFT code", "values": {"volume": 19.47, "a": 3.968, "c": 17.13}, "vCPU_hours": 5.2, "longest_run": "Our DFT code, HSEsol relaxation (12 atoms, 98 k-points, 6 steps): 4.8 min on 16 vCPUs (AMD EPYC)"}, {"method": "PBE0", "program": "our DFT code", "values": {"volume": 20.25, "a": 4.019, "c": 17.378}, "vCPU_hours": 8.0, "longest_run": "Our DFT code, PBE0 single point (12 atoms, 98 k-points, spin-polarised): 5.6 min on 32 vCPUs (AMD EPYC)"}, {"method": "r²SCAN0", "program": "our DFT code", "values": {"volume": 19.93, "a": 3.996, "c": 17.292}, "vCPU_hours": 6.7, "longest_run": "Our DFT code, r²SCAN0 relaxation (12 atoms, 98 k-points, 5 steps): 5.7 min on 16 vCPUs (AMD EPYC)"}, {"method": "r²SCANh", "program": "our DFT code", "values": {"volume": 19.87, "a": 3.99, "c": 17.298}, "vCPU_hours": 6.1, "longest_run": "Our DFT code, r²SCANh relaxation (12 atoms, 98 k-points, 5 steps): 4.2 min on 16 vCPUs (AMD EPYC)"}]}}